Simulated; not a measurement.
{"formula": "IrO2", "space_group": "P4_2/mnm", "property": "relaxed structure and ground state", "method": {"name": "r²SCAN+D4", "program": "dft", "in_general": "The crystal is relaxed with density functional theory in a plane-wave PAW code, using r²SCAN+D4, with spin. That is r²SCAN, a meta-GGA functional, with the D4 correction for dispersion forces. DFT starts from a learned potential's guess (PET-MAD or PET-OMat) where that lies near the starting structure, and from the starting structure too where the guess goes far. A few collinear magnetic orders are tried wherever a moment survives, and the relaxation keeps the starting symmetry unless such an order lowers it. All this is at 0 K, for perfectly ordered crystals, without zero-point energy, spin–orbit coupling or a Hubbard U. D4 adds an attraction between pairs of atoms, whose strength goes by their elements, their numbers of neighbours and their estimated charges, and a term for triples. For many elements the pairs' strength can change abruptly with the number of neighbours, which put steps of up to 40 meV per atom in the energies of their measured crystals as we scaled the cells. Such steps turned up with Be, Na, Mg, K, Ca, Cr, Mn, Fe, Co, Ni, Rb, Sr, Tc, Ru, Pd, In, Sn, Cs, Ba, Eu, Re, Os, Tl and Pb, though seldom with some of them. Smaller ones, of up to about 7 meV per atom, also turned up with some of the other elements, most often Mo and W."}, "structure": {"cell": {"a": 4.477, "c": 3.159}, "sites": [["Ir", "2a", 0, 0, 0], ["O", "4f", 0.3087, 0.3087, 0]], "relaxed_in": "r²SCAN+D4", "starting_structure": "a measured one from the Crystallography Open Database", "before_relaxation": {"space_group": "P4_2/mnm", "cell": {"a": 4.505, "c": 3.159}, "sites": [["Ir", "2a", 0, 0, 0], ["O", "4f", 0.3077, 0.3077, 0]]}}, "values": {"volume_Å3_per_atom": 10.55, "density_g_per_cm3": 11.76, "formation_energy_eV_per_atom": -0.967, "band_gap_eV": 0.0, "magnetic_order": "none"}, "measured": ["Measured at an unlisted temperature: a = 4.505 Å and c = 3.159 Å (Bolzan et al., Acta Crystallographica B, 1997; COD 2101854). The relaxed volume is 1.2% smaller. In the measured cell, the relaxed fractional coordinates put every atom within 0.01 Å of its measured place."], "notes_on_the_results": {"notes": ["Relaxed IrO₂: space group P4_2/mnm, 6 atoms in the primitive cell, 10.55 Å³ per atom, 11.76 g/cm³", "Neighbours: Ir has 6 O (2 at 1.95 and 4 at 1.99 Å) [IrO₆ octahedron, angles 75 to 105°]. O has 3 Ir (1 at 1.95 and 2 at 1.99 Å). The shortest Ir–Ir distance is 3.16 Å.", "Formation energy: −0.967 eV per atom, from fcc Ir (space group Fm-3m) and O₂ molecules.", "Magnetism: no moments.", "This is the lowest state found from seven collinear starts. On the structure relaxed from parallel spins, rougher runs with fewer k-points give the states these energies in meV per Ir: parallel, −1.6; no moments, 0. With each relaxed and with the full k-points, none of them keeps its moments.", "Band gap (r²SCAN+D4): none, so it is a metal. The density of states at the Fermi level, averaged over about 0.1 eV, is 0.46 per eV per atom."]}, "run_times": {"this_calculation": ["r²SCAN+D4 single point, 16 runs: from 3 s (6 atoms, 300 k-points, light settings) to 12 s (12 atoms, 160 k-points, spin-polarised, light settings) on 4 vCPUs (AMD EPYC), summing to 1.7 min.", "r²SCAN+D4 relaxation, 2 runs (6 atoms, 588 k-points, spin-polarised): 4 s (6 steps) and 7 s (5 steps) on 16 vCPUs.", "r²SCAN+D4 single point (6 atoms, 300 k-points, spin-polarised, light settings): 10 s on 4 vCPUs (AMD EPYC).", "r²SCAN+D4 single point with band energies (6 atoms, 686 k-points, bands at 312 k-points): 6 s on 4 vCPUs (AMD EPYC).", "Together these used 11 vCPU-minutes."]}}